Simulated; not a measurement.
{"formula": "PtAu2Sn2Ge2", "space_group": "C2/m", "property": "Bader charges", "method": {"name": "r²SCAN, with Bader's analysis of the density", "program": "our DFT code", "known_error": "In our tests on over 100 crystals, our DFT code's and VASP's mean charges of an element differed by 0.01 e in the median, and by about 0.3 e at most, in perchlorates, where our DFT code's match a calculation with all the electrons."}, "notes": ["A Bader charge is not an oxidation state: in a salt it's usually smaller, and in an alloy it also counts how the atoms share the space.", "Our own script averages the atoms' charges, and gives any maximum of the density on a bond between two like atoms of a non-metal or metalloid to those atoms.", "Electrons between the atoms, as in an electride, count as an atom's unless the density has a maximum there.", "The values leave out spin–orbit coupling."], "values": {"mean_charges_e": {"Pt": -1.02, "Au": -0.65, "Sn": 0.81, "Ge": 0.35}, "mean_basin_volumes_Å3": {"Pt": 22.2, "Au": 23.3, "Sn": 20.1, "Ge": 17.9}}, "structure": {"cell": {"a": 12.508, "b": 4.14, "c": 6.473, "beta": 120.15}, "sites": [["Pt", "2a", 0, 0, 0], ["Au", "4i", 0.2787, 0, 0.3301], ["Sn", "4i", 0.3662, 0, 0.0158], ["Ge", "4i", 0.0869, 0, 0.4451]], "relaxed_in": "r²SCAN", "starting_structure": "a calculated one from the Alexandria database"}, "ground_state": {"method": "r²SCAN", "program": "our DFT code", "energy_above_hull_meV_per_atom": 58, "magnetic_order": "none"}, "run_times": {"this_property": ["Our DFT code, r²SCAN single point with Bader charges (7 atoms, 640 k-points): 13 s on 16 vCPUs (AMD EPYC)."]}}